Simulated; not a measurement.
{"formula": "ScCoNiGa", "space_group": "F-43m", "property": "magnetic ground state among collinear orders", "method": {"name": "r²SCAN", "program": "dft", "known_error": "On metals of V to Ni other than oxides and halides in our tests, it told rightly whether a magnet has a net moment or is an antiferromagnet in 82 of 96, made strong magnets' net moments 14% too large on average, and gave moments to 13 of 22 that have no magnetic order. Its competing phases and elements may have used any of our builds. Put on one zero, their energies agreed within 0.13 meV per atom in nine of ten, but about one magnetic run in fifty ended in another state."}, "notes": ["The moments are spins alone, and a site's is that within a sphere whose radius is about 0.4 of its atom's shortest bond.", "r²SCAN puts the magnetic metals Cr, Fe and Co too low in energy beside many of their compounds, so one that has been made can seem unstable, most of all where that element is among its competing phases.", "Plain r²SCAN's moments in the antiferromagnetic metals that we tested were about right where the measured ones are large, but 1 to 2 μB too high where those are about 2 μB or less. Plain r²SCAN also gives moments, small or large, to many metals that have no magnetic order."], "caution": "Some of these results are doubtful; see the notes after them.", "structure": {"cell": {"a": 6}, "sites": [["Sc", "4a", 0, 0, 0], ["Co", "4c", 0.25, 0.25, 0.25], ["Ni", "4d", 0.75, 0.75, 0.75], ["Ga", "4b", 0.5, 0.5, 0.5]], "relaxed_in": "r²SCAN", "starting_structure": "a calculated one from the Open Quantum Materials Database"}, "values": {"magnetic_order": "antiferromagnetic", "kind_of_order_is_decided_in_this_method": true, "net_moment_μB_per_formula_unit": 0.0, "site_moments_μB": {"Co": [1.42, -1.42], "Ni": [0.2, -0.2]}, "list_of_orders": [{"order": "the ground state's order (spins opposed in 2/3 of the Co–Co pairs at 4.24 Å and none at 5.99 Å)", "energy_meV_per_magnetic_atom": -18.7}, {"order": "parallel spins", "energy_meV_per_magnetic_atom": 0}, {"order": "spins opposed in 2/3 of the Co–Co pairs at 4.24 Å and 1/3 at 5.99 Å", "energy_meV_per_magnetic_atom": 54}, {"order": "spins opposed in half of the Co–Co pairs at 4.24 Å and all at 5.99 Å", "energy_meV_per_magnetic_atom": 156}]}, "ground_state": {"method": "r²SCAN", "program": "dft", "energy_above_hull_meV_per_atom": 22}, "notes_on_the_results": {"notes": ["By their coarse meshes of k-points, the list's energies can be several meV off.", "Spins are opposed in 2/3 of the Co–Co pairs at 4.24 Å and in none at 6.00 Å. The spins form alternating (100) layers, 3.0 Å apart.", "This is the lowest state found from six collinear starts. The list's distances and energies, per Co, are from rougher runs with fewer k-points, on the structure relaxed from parallel spins. With the two compared states relaxed and with the full k-points, this state lies 21 meV per Co below parallel spins. The list leaves out the state without moments, which lies at +302.", "In its magnetic order, a distortion strains the crystal by up to 0.3%, which is averaged out in the structure that is given."]}}